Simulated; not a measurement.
{"property": "how strain changes a hop's barrier", "host": "zinc-blende ZnTe", "formula": "ZnTe", "defect": "an interstitial Hf", "symbol": "Hf_i", "method": "Plane-wave PAW DFT, in a supercell of 256 sites with one k-point away from Γ, Gaussian smearing of 0.01 eV and no symmetry, at 0 K and without vibrations, dispersion or spin–orbit coupling. The starts are the lowest form and the highest saddle of the lowest path for long-range travel that a search with elastic bands had found in r²SCAN, without strain and with an older build. r²SCAN relaxed the atoms to 0.005 eV/Å without strain, and to 0.01 at each strain of the series. The saddle, to twice those forces, came from a minimum-mode search that tested its curvature and order once but not its ends, and was mostly followed by relaxations across that mode and our own Newton steps along it. HSE06 and PBEsol each moved the atoms again, without strain. Each method has its own lattice and elastic constants, and its cutoff's middle is 450 eV in r²SCAN, 390 eV in HSE06 and 390 eV in PBEsol. Each relaxed cell was searched for lower electronic states. A strained one starts from the unstrained structure and magnetic order, so another form may come lower under strain. Dipoles come from the stress less the perfect supercell's, averaged over the defect's own symmetry. Charged formation energies have Kumagai and Oba's correction, with r²SCAN's static permittivity and its slope in the strain. Their dipoles take the band edge's own slope, in place of the program's estimated offset. A barrier is a plain difference of energies.", "known_error": "This kind missed its check against measurements. The main methods missed five measured migration volumes, all small, by 93% of their mean size on average. Only one was in a host with a gap, germanium, where r²SCAN has the right sign but over twice the size. No saddle's anisotropy was checked. A migration volume can depend on the supercell's size, mostly in oxides and Ge. In r²SCAN a larger supercell changed 13 of 77 migration volumes by over 10% and 0.5 Å³, with a median of 19% among those. Ten of them were among the 32 in oxides, and two among the five in Ge.", "definitions": "Strain and stress are positive in tension. The conventional cell's a lies along x and its b in the plane of x and y, and tensors are listed as xx, yy, zz, yz, xz and xy. The elastic dipole is minus the formation energy's slope in the strain, with the atoms' chemical potentials fixed. The relaxation volume is that energy's slope in the pressure, where 1 Å³ is 6.24 meV/GPa. It's the crystal's change of volume at a fixed number of sites. An atom's listed neighbours are only its nearest, and may leave out bonds that are over about a tenth longer. A charged defect's values depend on where its electrons go, and have the Fermi level tied to the valence band's top unless they name the conduction band. Where a strain splits either edge, dipoles and slopes take its mean. The barrier is the saddle's energy over the lowest form's, which needn't lie beside it, and leaves out the defect's formation. The migration dipole is the saddle's less the mean over the lowest form's orientations, and a positive migration volume means that pressure raises the barrier. Under biaxial strain the crystal is a film on the named plane with a free face, and under uniaxial stress a bar along the named direction with free sides, both by linear elasticity. Slopes are for the printed orientation under each equivalent plane or direction. The series takes at each sign the one that lowers the energy most, as if the defect could turn, and does so for the form and the saddle separately, so it gives the easiest copy of this hop, which needn't be enough for long-range travel. The barrier's slopes hold only while a strain splits the lowest form's orientations by less than kT.", "notes": ["In its lowest form the added Hf has taken a site of Zn, and the atom between the sites is the Zn that it ousted.", "This charge needn't be the stable one at a given Fermi level.", "The series has no value for the saddle at a biaxial strain of +2%, since the search left this saddle."], "host_crystal": {"space_group": "F-43m", "a_b_c_Å": {"r²SCAN": [6.114, 6.114, 6.114], "HSE06": [6.146, 6.146, 6.146], "PBEsol": [6.066, 6.066, 6.066]}, "volume_per_atom_Å3": {"r²SCAN": 28.57, "HSE06": 29.02, "PBEsol": 27.9}, "bulk_modulus_GPa": {"r²SCAN": 50, "HSE06": 48, "PBEsol": 50}, "elastic_constants_in_r²SCAN_GPa": {"C11": 72, "C12": 39, "C44": 34}, "band_gap_eV": {"r²SCAN": 1.8, "HSE06": 2.16, "PBEsol": 1.24}, "gap_under_pressure_meV_per_GPa": {"r²SCAN": 101.0, "HSE06": 109.3, "PBEsol": 94.1}}, "lowest_form": {"charge": 2, "net_spin_μB": 0, "structure_in_r²SCAN": {"point_group_within_0.04_Å": "3m", "in_words": "One Hf has 1 Zn at 2.69 Å and 4 Te at 2.79 to 2.85 Å, and lies 0.22 Å from a site of Zn, which in the perfect crystal has 4 neighbours at a mean 2.65 Å. One Zn lies between the sites, with 1 Hf at 2.69 Å, 3 Zn at 2.76 Å and 3 Te at 2.94 to 2.95 Å.", "nearest_atoms_Å": ["Zn -0.78 -0.78 0.77", "Hf 0.78 0.78 -0.77", "Zn -2.28 -2.28 -0.99", "Zn 0.98 -2.27 2.27", "Zn -2.28 0.99 2.28", "Te -0.72 -0.72 -2.59", "Te 2.60 -0.72 0.72", "Te -0.72 2.59 0.72", "Te 2.42 2.42 -2.42", "Te -3.71 -0.63 0.63", "Te -0.63 -0.63 3.71", "Te -0.63 -3.71 0.63"]}, "Bader_charges_and_volumes_in_r²SCAN": "Hf +1.75 e and 17.8 Å³; Zn +0.03 e and 17.8 Å³; the perfect host's Te -0.61 e and 40.1 Å³; the perfect host's Zn +0.61 e and 17.0 Å³", "elastic_dipole_eV": {"r²SCAN": [11.9, 11.9, 11.9, 0.4, 0.4, -0.4], "HSE06": [11.4, 11.4, 11.4, 0.4, 0.4, -0.4], "PBEsol": [11.5, 11.5, 11.5, 0.2, 0.2, -0.2]}, "relaxation_volume_Å3": {"r²SCAN": 38.3, "HSE06": 38.5, "PBEsol": 36.7}, "relaxation_volume_with_the_Fermi_level_at_the_conduction_band_Å3": {"r²SCAN": 70.7, "HSE06": 73.5, "PBEsol": 66.8}}, "saddle": {"charge": 2, "net_spin_μB": 0, "structure_in_r²SCAN": {"point_group_within_0.04_Å": "m", "in_words": "One Hf lies between the sites, with 1 Zn at 2.68 Å, 3 Te at 2.75 to 2.88 Å and 1 Te at 3.42 Å. One Zn lies between the sites, with 1 Hf at 2.68 Å, 1 Zn at 2.74 Å, 1 Te at 2.81 Å, 2 Zn at 3.00 Å and 2 Te at 3.10 Å. A site of Zn, which in the perfect crystal has 4 neighbours at a mean 2.65 Å, is empty, with 2 Te at 2.44 to 2.57 Å and 2 Te at 3.11 Å from its middle. The host's other largest moves are Te by 0.48 Å, Te by 0.48 Å, Zn by 0.34 Å and Zn by 0.34 Å.", "nearest_atoms_Å": ["Zn -1.11 -1.11 0.45", "Hf 0.78 0.78 0.36", "Te 1.78 1.78 -2.15", "Te -1.11 -1.11 -2.37", "Zn -2.75 -2.75 -1.02", "Te 2.16 -1.55 0.86", "Te -1.55 2.16 0.86", "Zn 0.35 -2.85 2.40", "Zn -2.85 0.35 2.40", "Te -4.21 -1.20 0.69", "Te -1.19 -4.21 0.69", "Te 1.76 1.76 3.49", "Zn 3.61 -2.94 -0.96", "Zn -2.94 3.60 -0.96"]}, "Bader_charges_and_volumes_in_r²SCAN": "Hf +1.67 e and 18.3 Å³; Zn +0.16 e and 17.8 Å³", "elastic_dipole_eV": {"r²SCAN": [10.2, 10.2, 6.8, -0.2, -0.2, -4.0], "HSE06": [9.9, 9.9, 6.2, -0.2, -0.2, -3.9], "PBEsol": [8.8, 8.8, 5.4, -0.8, -0.8, -4.1]}, "relaxation_volume_Å3": {"r²SCAN": 29.1, "HSE06": 29.1, "PBEsol": 24.3}, "relaxation_volume_with_the_Fermi_level_at_the_conduction_band_Å3": {"r²SCAN": 61.5, "HSE06": 64.2, "PBEsol": 54.5}}, "hop": {"largest_moves_between_its_ends": "Zn by (1.4, 1.4, -1.9) Å and Hf by (1.4, 1.4, 1.1) Å", "barrier_eV": {"r²SCAN": 0.95, "HSE06": 0.96, "PBEsol": 0.74}, "migration_dipole_eV": {"r²SCAN": [-1.7, -1.7, -5.1, -0.2, -0.2, -4.0], "HSE06": [-1.6, -1.6, -5.2, -0.2, -0.2, -3.9], "PBEsol": [-2.8, -2.8, -6.1, -0.8, -0.8, -4.1]}, "migration_volume_Å3": {"r²SCAN": -9.2, "HSE06": -9.3, "PBEsol": -12.3}, "slopes_of_the_barrier": {"meV_per_%_of_biaxial_strain": {"(0 0 1)": {"r²SCAN": -22, "HSE06": -25, "PBEsol": -13}, "(0 1 0), (1 0 0)": {"r²SCAN": 50, "HSE06": 51, "PBEsol": 58}}, "meV_per_%_of_strain_under_uniaxial_stress": {"[1 1 0]": {"r²SCAN": 29, "HSE06": 27, "PBEsol": 35}, "[1 -1 0]": {"r²SCAN": -51, "HSE06": -52, "PBEsol": -48}, "[1 0 -1], [0 1 -1]": {"r²SCAN": 22, "HSE06": 23, "PBEsol": 20}, "[0 1 1], [1 0 1]": {"r²SCAN": 27, "HSE06": 27, "PBEsol": 37}}}, "classical_rates_with_an_assumed_prefactor_of_1e13_per_s": {"at_400_°C": {"log10_of_hops_per_s": {"r²SCAN": 5.9, "HSE06": 5.8, "PBEsol": 7.4}, "factor_at_1_GPa_of_pressure": {"r²SCAN": 2.7, "HSE06": 2.7, "PBEsol": 3.8}, "range_of_the_methods_in_decades": 1.6}}}, "agreement_of_the_methods": "Each of the defect's volumes and slopes has 3 methods. Of the 11 that aren't close to zero, they agree on every sign, and their range is a median 15% of the largest size. With r²SCAN in a supercell of 384 sites with its own shape and k-point, the migration volume is -9.2 Å³ against -9.2, which differs by 0% of the host's volume per atom. Its dipole's components change by up to 0.0 eV and its principal values by 0.1, of at most 5.8. The barrier there is 0.95 eV again.", "series_in_r²SCAN": {"hydrostatic_pressure": {"volume_change_%": [-1.5, 0.0, 1.5], "pressure_GPa": [0.77, 0.0, -0.72], "lowest_form": {"mean_distance_from_Hf_to_its_1_nearest_Zn_Å": [2.68, 2.686, 2.693]}, "saddle": {"mean_distance_from_Hf_to_its_1_nearest_Zn_Å": [2.673, 2.676, 2.678]}, "barrier_eV": [0.904, 0.95, 0.989]}, "biaxial_strain_on_(0 0 1)_unless_another_is_named": {"strain_%": [-2.0, -1.0, 0.0, 1.0, 2.0], "stress_GPa": [-1.47, -0.71, 0.0, 0.66, 1.27], "volume_change_per_unit_strain": 0.91, "lowest_form": {"mean_distance_from_Hf_to_its_1_nearest_Zn_Å": [2.677, 2.682, 2.686, 2.69, 2.693]}, "saddle": {"plane": ["(0 1 0)", "(0 1 0)", null, "(0 0 1)", null], "mean_distance_from_Hf_to_its_1_nearest_Zn_Å": [2.663, 2.673, 2.676, 2.68, null]}, "barrier_eV": [0.825, 0.893, 0.95, 0.925, null]}, "uniaxial_stress_along_[1 1 0]_unless_another_is_named": {"strain_%": [-1.0, 0.0, 1.0], "stress_GPa": [-0.69, 0.0, 0.66], "volume_change_per_unit_strain": 0.45, "lowest_form": {"direction": ["[1 1 0]", null, "[1 -1 0]"], "mean_distance_from_Hf_to_its_1_nearest_Zn_Å": [2.683, 2.686, 2.686]}, "saddle": {"direction": ["[1 1 0]", null, "[1 -1 0]"], "mean_distance_from_Hf_to_its_1_nearest_Zn_Å": [2.671, 2.676, 2.676]}, "barrier_eV": [0.924, 0.95, 0.904]}}, "run_times": ["r²SCAN relaxation and search for lower states of the perfect supercell, in the DFT code, 2 runs (256 to 384 atoms): 494 to 1,682 s each on 32 vCPUs (AMD EPYC, AMD EPYC 9755).", "r²SCAN relaxation and search for lower states, in the DFT code, 2 runs (257 to 385 atoms): 1,358 to 2,647 s each on 32 vCPUs (AMD EPYC, AMD EPYC 9755).", "r²SCAN relaxations and searches for lower states under strain of the perfect supercell, in the DFT code, 5 runs (256 atoms): 1,006 to 2,135 s each on 32 vCPUs (AMD EPYC 9755, Intel Xeon 6975P-C).", "r²SCAN relaxations and searches for lower states under strain, in the DFT code (257 atoms): 9,215 s on 32 vCPUs (Intel Xeon 6975P-C).", "r²SCAN saddle search and search for lower states, in the DFT code, 2 runs (257 to 385 atoms): 2,575 to 3,971 s each on 32 vCPUs (AMD EPYC, Intel Xeon 6975P-C).", "r²SCAN saddle searches and searches for lower states under strain, in the DFT code (257 atoms): 14,558 s on 32 vCPUs (Intel Xeon 6975P-C).", "HSE06 relaxation and search for lower states of the perfect supercell, in the DFT code (256 atoms): 110 s on one H100.", "HSE06 relaxation and search for lower states, in the DFT code (257 atoms): 129 s on one H100.", "HSE06 saddle search and search for lower states, in the DFT code (257 atoms): 187 s on one H100.", "PBEsol relaxation and search for lower states of the perfect supercell, in the DFT code (256 atoms): 418 s on 32 vCPUs (AMD EPYC 9755).", "PBEsol relaxation and search for lower states, in the DFT code (257 atoms): 388 s on 32 vCPUs (Intel Xeon 6975P-C).", "PBEsol saddle search and search for lower states, in the DFT code (257 atoms): 498 s on 32 vCPUs (Intel Xeon 6975P-C).", "r²SCAN relaxation and search for lower states, in the DFT code, in which at least one calculation stopped for want of memory (385 atoms): 1,457 s on 32 vCPUs (Intel Xeon 6975P-C).", "r²SCAN saddle search and search for lower states, in the DFT code, in which at least one calculation stopped for want of memory (385 atoms): 2,381 s on 32 vCPUs (Intel Xeon Platinum 8488C)."]}